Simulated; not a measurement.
{"formula": "DyFe2SiC", "space_group": "Cmcm", "property": "magnetic moments under pressure", "method": {"name": "r²SCAN, from cells of slightly less and more volume with the shape and atoms relaxed, at 0 K", "program": "our DFT code", "known_error": "In our tests of r²SCAN on three strongly magnetic metals, the net moment's fall with pressure was within 12% of the measured one in two of them, but three times too small in YFe₂, and in 29 crystals whose d ln m/d ln V was 1 or more, another meta-GGA found no magnetic order in half, and typically differed by a factor of two in the rest; none of those tests used our PAW files with 4f in the core."}, "notes": ["The remaining notes are on the crystal's structure and ground state.", "Dy is calculated as trivalent, with its 4f electrons held in the core, so their moment and levels are left out. Its PAW file is pslibrary's, regenerated with an added f projector that was set by agreement with VASP.", "r²SCAN can give a metal moments that are too large, or that the real one lacks, and can choose the wrong order."], "values": {"log_moment_slope_with_log_volume": 1.71, "hydrostatic_bulk_modulus_GPa": 143}, "structure": {"cell": {"a": 3.596, "b": 10.654, "c": 7.045}, "sites": [["Dy", "4c", 0, 0.4579, 0.25], ["Fe", "8f", 0, 0.1665, 0.0549], ["Si", "4c", 0, 0.7333, 0.25], ["C", "4a", 0, 0, 0]], "relaxed_in": "r²SCAN", "starting_structure": "a calculated one from the Materials Project"}, "ground_state": {"method": "r²SCAN", "program": "our DFT code", "energy_above_hull_meV_per_atom": 0, "magnetic_order_without_4f_moments": "antiferromagnetic"}, "notes_on_the_results": {"notes": ["With 2% less and more volume (steps of 0.02 in ln V), and the shape and atoms relaxed, in the same magnetic order, the pressure changes by +2.97 and −2.75 GPa, which is a bulk modulus of 143 GPa. Each 1% of volume changes a by 0.27%, b by 0.39% and c by 0.34%.", "The integral of the spin density's size, which is 0.93 μB per atom, changes by −3.52% when squeezed and by +3.33% when stretched, so d ln m/d ln V is 1.71."]}, "run_times": {"this_property": ["Our DFT code, r²SCAN relaxation in a fixed cell, 8 runs (20 atoms, 336 k-points, spin-polarised): from 28 s (2 steps) to 54 s (3 steps) on 16 vCPUs (AMD EPYC), summing to 5.4 min."]}}